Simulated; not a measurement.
{"formula": "C6H11Cd2Cl5N2O3", "space_group": "P-1", "property": "effective masses", "method": {"name": "r²SCAN+rVV10 without spin–orbit coupling or phonons, as the bare bands' conductivity masses, averaged over each edge's carriers at 300 K", "program": "The DFT code and BoltzTraP2 26.3.1"}, "notes": ["A carrier's mass is the harmonic mean over directions.", "The distance to the next band is the least at one k-point, among the states within 0.1 eV of the edge.", "A density-of-states mass gives the effective density of states at 300 K, and can lie under the conductivity mass where a band isn't parabolic.", "Values are capped at 50 mₑ. A heavier mass is only rough, and the interpolation's noise can make it far too light.", "Coordinates of k are in the reciprocal axes of the conventional cell.", "The remaining notes are on the crystal's structure and ground state.", "The gap in r²SCAN+rVV10 is typically 20 to 30% too narrow, by our tests."], "caution": "Some of these results are doubtful; see the notes after them.", "values": {"electron_mass_mₑ": 7.9, "electron_masses_by_direction_mₑ": {"at 23° from [1−10]": 5.2, "at 12° from [110]": 7.9, "at 10° from c": 17}, "electron_density_of_states_mass_mₑ": 7.1, "effective_density_of_conduction_states_at_300_K_per_cm3": 4.8e+20, "conduction_bottom_at": "zone-boundary point k = (0, 0.5, 0)", "distance_to_the_next_conduction_band_eV": 0.0, "hole_mass_mₑ": 2.1, "hole_masses_by_direction_mₑ": {"along a": 0.71, "at 7° from b": "over 50", "at 5° from the normal to the ab plane": "over 50"}, "hole_density_of_states_mass_mₑ": 6.1, "effective_density_of_valence_states_at_300_K_per_cm3": 3.8e+20, "valence_top_at": "zone-boundary point k = (0, 0, 0.5)", "distance_to_the_next_valence_band_eV": 0.02}, "structure": {"cell": {"a": 7.478, "b": 10.089, "c": 10.269, "alpha": 73.44, "beta": 81.41, "gamma": 84.9}, "sites": [["N", "2i", 0.1843, 0.1914, 0.4764], ["N", "2i", 0.2366, -0.0084, 0.4371], ["H", "2i", -0.0118, 0.1005, 0.0844], ["H", "2i", 0.0348, 0.3546, 0.5345], ["H", "2i", 0.106, 0.3867, 0.3563], ["H", "2i", 0.1603, 0.1666, 0.2775], ["H", "2i", 0.2354, 0.132, 0.6866], ["H", "2i", 0.2154, 0.7886, 0.4323], ["H", "2i", 0.1855, 0.0562, 0.0314], ["H", "2i", 0.1936, 0.9179, 0.2751], ["H", "2i", 0.3033, 0.8748, 0.6364], ["H", "2i", 0.3781, 0.5703, 0.5118], ["H", "2i", 0.4096, 0.8711, 0.3314], ["Cd", "2i", 0.1517, 0.3511, 0.955], ["Cd", "2i", 0.3489, 0.6714, 0.0328], ["C", "2i", 0.1459, 0.3384, 0.458], ["C", "2i", 0.1893, 0.1237, 0.3814], ["C", "2i", 0.2305, 0.0999, 0.5958], ["C", "2i", 0.264, 0.974, 0.571], ["C", "2i", 0.2657, 0.8853, 0.3641], ["C", "2i", 0.3103, 0.4073, 0.4731], ["O", "2i", 0.1158, 0.1188, 0.0804], ["O", "2i", 0.2672, 0.5263, 0.4983], ["O", "2i", 0.4634, 0.3537, 0.4635], ["Cl", "2i", 0.0626, 0.6763, 0.2081], ["Cl", "2i", 0.1333, 0.6245, 0.8583], ["Cl", "2i", 0.3106, 0.9265, 0.9096], ["Cl", "2i", 0.3618, 0.3866, 0.1282], ["Cl", "2i", 0.4359, 0.316, 0.7975]], "relaxed_in": "r²SCAN+rVV10", "starting_structure": "a measured one from the Crystallography Open Database"}, "ground_state": {"method": "r²SCAN+rVV10", "program": "dft", "energy_above_hull_meV_per_atom": 146, "magnetic_order": "none"}, "notes_on_the_results": {"notes": ["The valence band comes within 0.02 eV of its top at the zone-boundary point k = (0, 0.5, 0) too.", "Holes, whose edge lies at the zone-boundary point k = (0, 0, 0.5): 0.71 mₑ along a, 88 at 7° from b and 170 at 5° from the normal to the ab plane, with a harmonic mean of 2.09. Their band comes within 0.02 eV of that edge at the zone-boundary point k = (0, 0.5, 0), where the gap counts as direct. Their density-of-states mass, with all bands and valleys, is 6.10 mₑ. At the edge's own wavevector, the next band lies 0.08 eV lower. Among the states within 0.1 eV of the edge, that vertical distance falls to about 0.02 eV.", "HSE06 puts the conduction bottom at Γ, so the electrons' masses may differ from these.", "HSE06 puts the valence top at Γ, so the holes' masses may differ from these.", "The remaining notes are on the crystal's structure and ground state.", "Its volume ends 5% smaller than in the measured structure from which it began. The calculation leaves out thermal and zero-point expansion."], "on_the_method": {"known_error": "We have no test on bands as narrow as its electrons', whose masses depend strongly on the functional, and whose real carriers often hop as small polarons, while in our tests the holes' masses of nine semiconductors were 13% off HSE06's."}}, "run_times": {"this_property": ["r²SCAN+rVV10 single point with band energies, 6 runs (58 atoms, 12 k-points): from 10 s (bands at 2 k-points) to 87 s (bands at 320 k-points) on 16 vCPUs (AMD EPYC), summing to 5.5 min.", "BoltzTraP2, band interpolation and Boltzmann transport (58 atoms, 15 bands, 565 irreducible k-points): 8 s on 4 vCPUs (AMD EPYC).", "Together these used 89 vCPU-minutes."]}}